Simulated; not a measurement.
{"formula": "Ag5SbO5", "space_group": "C2/m", "property": "Bader charges", "method": {"name": "r²SCAN, with Bader's analysis of the density", "program": "our DFT code", "known_error": "In our tests on over 100 crystals, our DFT code's and VASP's mean charges of an element differed by 0.01 e in the median, and by about 0.3 e at most, in perchlorates, where our DFT code's match a calculation with all the electrons."}, "notes": ["Sites are numbered by element in the order of the structure's list, and are given only where an element's atoms differ by 0.05 e or more.", "A Bader charge is not an oxidation state: in a salt it's usually smaller, and in an alloy it also counts how the atoms share the space.", "Our own script averages the atoms' charges, and gives any maximum of the density on a bond between two like atoms of a non-metal or metalloid to those atoms.", "The values leave out spin–orbit coupling.", "The remaining notes are on the crystal's structure and ground state.", "r²SCAN puts Cu's and Ag's filled d levels too high, so such a compound's gap is typically 0.8 to 1.5 eV too narrow, and can close."], "values": {"mean_charges_e": {"Ag": 0.57, "Sb": 3.03, "O": -1.18}, "charges_of_unlike_sites_e": {"Ag1": 0.55, "Ag2": 0.61, "Ag3": 0.54, "O1": -1.32, "O2": -1.13, "O3": -1.16}, "mean_basin_volumes_Å3": {"Ag": 18.0, "Sb": 9.0, "O": 11.7}}, "structure": {"cell": {"a": 12.158, "b": 4.033, "c": 6.967, "beta": 112.46}, "sites": [["Ag", "2a", 0, 0, 0], ["Ag", "4i", 0.3118, 0, 0.6699], ["Ag", "4i", 0.3521, 0, 0.0968], ["Sb", "2c", 0, 0, 0.5], ["O", "2d", 0, 0.5, 0.5], ["O", "4i", 0.0972, 0, 0.3242], ["O", "4i", 0.1479, 0, 0.755]], "relaxed_in": "r²SCAN", "starting_structure": "a calculated one from the Alexandria database"}, "ground_state": {"method": "r²SCAN", "program": "our DFT code", "energy_above_hull_meV_per_atom": 41, "magnetic_order": "none"}, "run_times": {"this_property": ["Our DFT code, r²SCAN single point with Bader charges (11 atoms, 270 k-points): 29 s on 4 vCPUs (Intel Xeon)."]}}